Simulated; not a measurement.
{"formula": "SrCaY2S4", "space_group": "P2/m", "property": "Bader charges", "method": {"name": "r²SCAN, with Bader's analysis of the density", "program": "our DFT code", "known_error": "In our tests on over 100 crystals, our DFT code's and VASP's mean charges of an element differed by 0.01 e in the median, and by about 0.3 e at most, in perchlorates, where our DFT code's match a calculation with all the electrons."}, "notes": ["A Bader charge is not an oxidation state: in a salt it's usually smaller, and in an alloy it also counts how the atoms share the space.", "Our own script averages the atoms' charges, and gives any maximum of the density on a bond between two like atoms of a non-metal or metalloid to those atoms.", "Electrons between the atoms, as in an electride, count as an atom's unless the density has a maximum there."], "structure": {"cell": {"a": 6.902, "b": 3.986, "c": 7.033, "beta": 109.06}, "sites": [["Sr", "1a", 0, 0, 0], ["Ca", "1e", 0.5, 0.5, 0], ["Y", "1f", 0, 0.5, 0.5], ["Y", "1g", 0.5, 0, 0.5], ["S", "2m", 0.2526, 0, 0.7398], ["S", "2n", 0.2608, 0.5, 0.2651]], "relaxed_in": "r²SCAN", "starting_structure": "a calculated one from the Alexandria database"}, "values": {"mean_charges_e": {"Sr": 1.41, "Ca": 1.45, "Y": 1.82, "S": -1.62}, "mean_basin_volumes_Å3": {"Sr": 17.8, "Ca": 13.7, "Y": 15.5, "S": 30.1}}, "ground_state": {"method": "r²SCAN", "program": "our DFT code", "energy_above_hull_meV_per_atom": 35, "magnetic_order": "none"}, "run_times": {"this_property": ["Our DFT code, r²SCAN single point with Bader charges (8 atoms, 480 k-points): 7 s on 16 vCPUs (AMD EPYC)."]}}